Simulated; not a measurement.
{"formula": "FeVO3", "space_group": "P2_1/c", "property": "effective masses", "method": {"name": "r²SCAN+U without spin–orbit coupling or phonons, as the bare bands' conductivity masses, averaged over each edge's carriers at 300 K", "program": "The DFT code and BoltzTraP2 26.3.1"}, "notes": ["A carrier's mass is the harmonic mean over directions.", "The distance to the next band is the least at one k-point, among the states within 0.1 eV of the edge.", "The moments are held in their order, which a real crystal may have lost at 300 K. Another order, even of nearly the same energy, can halve or double a heavy mass.", "These masses can depend strongly on the U, and with the same U two codes differed by a quarter in one of our tests. Real carriers in such a crystal may hop as small polarons, which are left out.", "The remaining notes are on the crystal's structure and ground state.", "In our tests on oxides, the gap in r²SCAN with a U missed measured ones by 0.5 eV on average, and was about as often too wide as too narrow.", "r²SCAN+U can choose the wrong magnetic order, or give one to a crystal that really has none."], "caution": "Some of these results are doubtful; see the notes after them.", "structure": {"cell": {"a": 6.057, "b": 5.113, "c": 6.966, "beta": 98.2}, "sites": [["Fe", "4e", 0.201, 0.2258, 0.2371], ["V", "4e", 0.3817, 0.7509, 0.4094], ["O", "4e", 0.1164, 0.6412, 0.8346], ["O", "4e", 0.2973, 0.0953, 0.9929], ["O", "4e", 0.438, 0.5682, 0.1626]], "relaxed_in": "r²SCAN+U (U = 2.5 eV on Fe and 1 eV on V)", "starting_structure": "a calculated one from the Open Quantum Materials Database"}, "values": {"electron_mass_mₑ": 11, "electron_masses_by_direction_mₑ": {"along b": 7.8, "at 11° from the normal to the bc plane": 11, "at 11° from c": 19}, "electron_density_of_states_mass_mₑ": 11, "effective_density_of_conduction_states_at_300_K_per_cm3": 8.9e+20, "distance_to_the_next_conduction_band_of_its_spin_eV": 0.0, "hole_mass_mₑ": 27, "hole_masses_by_direction_mₑ": {"at 16° from [10−1]": 22, "along b": 22, "at 8° from [101]": 49}, "hole_density_of_states_mass_mₑ": 13, "effective_density_of_valence_states_at_300_K_per_cm3": 1.2e+21, "distance_to_the_next_valence_band_of_its_spin_eV": 0.0}, "ground_state": {"method": "r²SCAN+U", "program": "dft", "energy_above_hull_meV_per_atom": 34, "magnetic_order": "antiferromagnetic"}, "notes_on_the_results": {"notes": ["The magnetic cell is twice as large as the crystal's primitive cell. That folds the bands, so the next band can be the same one, brought from another wavevector.", "A check of the slopes at some points suggests that the interpolation makes the holes about 8% too heavy.", "The remaining notes are on the crystal's structure and ground state.", "The crystal lies 34 meV per atom above another structure of this formula, one built by analogy with a form of FeCrO₃, in space group R-3."], "on_the_method": {"known_error": "We have no test on magnets or on bands as narrow as its electrons' and holes', whose masses depend strongly on the functional and the U, and whose real carriers often hop as small polarons."}}, "run_times": {"this_property": ["r²SCAN+U single point with band energies, 6 runs (40 atoms, 96 k-points, spin-polarised): from 40 s (bands at 1 k-point) to 4.5 min (bands at 320 k-points) on 16 vCPUs (AMD EPYC), summing to 14 min.", "BoltzTraP2, band interpolation and Boltzmann transport (40 atoms, 24 bands, 244 irreducible k-points): 10 s on 4 vCPUs (AMD EPYC).", "Together these used 3.6 vCPU-hours."]}}